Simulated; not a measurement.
{"reaction": "[Ga(vinyl)Cl2]2 → 2 Ga(vinyl)Cl2", "what": "Splitting the dimer of dichloro(vinyl)gallium, in the gas", "ligands": {"vinyl": "vinyl"}, "about": "Each species is calculated as one uncharged molecule in vacuum, in its lowest form found, whatever its form in a real solid, liquid or vapour. Molecules are chosen to fill series, and some have never been made.", "series": ["Splitting the dimer of M(vinyl)Cl2, in the gas", "Splitting the dimer of GaCl2Z, in the gas", "Splitting the dimer of Ga(vinyl)Z2, in the gas"], "method": {"program": "The DFT code, in Gaussian basis sets, with all electrons and scalar relativity (X2C).", "structures": "Shapes, conformers and spins were searched with the learned potential OrbMol-v2. The lowest few of each spin were then relaxed in PBE0-D3(BJ), which also gave the harmonic vibrations. That used x2c-TZVPPall on C and H, and the energies' basis on other atoms.", "energies": "Single points on those structures, each with a search for lower electronic states, in x2c-TZVPPall (quadruple zeta from K on) with added diffuse functions, and with no counterpoise correction. Open shells are unrestricted, and so is a singlet where that lowers it. Each species has the spin that is lowest in ωB97M-V, which is the main method. ωB97M(2) is a double hybrid.", "CCSD(T)": "On restricted Hartree–Fock orbitals, in x2c-TZVPPall, plus MP2's change on going to x2c-QZVPPall with added diffuse functions. Hf to Hg instead have cc-pwCVTZ-PP and cc-pwCVQZ-PP, with core potentials. The valence is correlated, with any shells just under it, and the rest is frozen. It isn't extrapolated to a complete basis.", "thermal_terms": "An ideal gas at 1 bar, of rigid rotors with PBE0-D3(BJ)'s unscaled harmonic vibrations. The entropy of modes under about 100 cm⁻¹ is damped by Grimme's formula. Only one conformer counts, so entropies and free energies of floppy molecules are rough. All the methods share these terms, and the spin–orbit shift.", "charges_and_bond_orders": "Intrinsic charges and spin populations come from the DFT code's own form of intrinsic atomic orbitals, and bond orders are Wiberg–Mayer indices in similar orbitals.", "spin_orbit_coupling": "Only degenerate radicals' first-order lowering is counted, from their PBE0 orbitals, or for a free atom from the DFT code's built-in PBE atom."}, "check_against_measurements": "This reaction counts as unchecked, as the check had too few cases like it. On 20 measured enthalpies of splitting dimers (halides of Li, Na, K, Al, Ga, In, Sn and Fe, and Al2Me6), ωB97M-V is off by a mean of 5 kJ/mol (3.1%), and passes the marks that were set beforehand.", "check_of_the_search": "Of 139 random reactions that were searched again, with 2.5 times the effort and other random starts, 0 of 263 species and 2 of 32 saddles came out over 4 kJ/mol lower. The largest fall in a barrier was 41 kJ/mol (13%). The reaction enthalpies moved by a mean of 0.1 kJ/mol (0.04%). That leaves out 1 whose repeat hadn't ended.", "products_less_reactants": {"enthalpy_at_298_K_kJ_per_mol": {"ωB97M-V": 90.6, "PBE0-D3(BJ)": 92.3, "r²SCAN-D4": 93.7, "ωB97M(2)": 91.7, "CCSD(T)": 91.4}, "agreement": "The 5 values agree on its sign. They span 3 kJ/mol, or 3% of ωB97M-V's.", "its_parts_kJ_per_mol": {"ωB97M-V electronic energy": 95.3, "spin–orbit shift": 0.0, "PBE0-D3(BJ) zero-point energy": -2.3, "heating to 298 K": -2.3}, "PBE0-D3(BJ)_entropy_at_298_K_J_per_mol_K": 184, "ωB97M-V_Gibbs_energy_at_1_bar_kJ_per_mol": {"298 K": 36, "500 K": -4, "700 K": -44}, "D3(BJ)_dispersion's_part_of_PBE0's_value_kJ_per_mol": 18.8}, "ceilings_on_the_rate": {"method": "A rough ceiling, as no path was searched: the equilibrium constant, times the rate at which the two products would rejoin if every collision of hard spheres 5 Å across did so, and at most kT/h. A barrier to rejoining, a change of spin or the need to line up makes the real rate lower, perhaps by powers of ten. It's the forward rate alone, in the high-pressure limit, so a small molecule at a reactor's pressure can be far slower, and a surface far faster. The rates aren't checked against measurements, and an error of 10 kJ/mol changes one 8-fold at 300 °C. The methods share their entropies, whose error can be tenfold too, and isn't in the spread.", "200 °C": {"log10_of_the_rate_per_s": {"ωB97M-V": 9.2, "PBE0-D3(BJ)": 9.0, "r²SCAN-D4": 8.9, "ωB97M(2)": 9.1, "CCSD(T)": 9.1}, "spread_across_methods_in_powers_of_ten": 0.3, "in_ωB97M-V": {"set_by": "the products' parting", "ΔH_kJ_per_mol": 88, "log10_of_the_prefactor_of_exp(−ΔH/RT)_per_s": 18.9}}, "300 °C": {"log10_of_the_rate_per_s": {"ωB97M-V": 11.0, "PBE0-D3(BJ)": 10.8, "r²SCAN-D4": 10.7, "ωB97M(2)": 10.9, "CCSD(T)": 10.9}, "spread_across_methods_in_powers_of_ten": 0.3, "in_ωB97M-V": {"set_by": "the products' parting", "ΔH_kJ_per_mol": 86, "log10_of_the_prefactor_of_exp(−ΔH/RT)_per_s": 18.8}}, "400 °C": {"log10_of_the_rate_per_s": {"ωB97M-V": 12.2, "PBE0-D3(BJ)": 12.1, "r²SCAN-D4": 12.0, "ωB97M(2)": 12.2, "CCSD(T)": 12.2}, "spread_across_methods_in_powers_of_ten": 0.2, "in_ωB97M-V": {"set_by": "the products' parting", "ΔH_kJ_per_mol": 84, "log10_of_the_prefactor_of_exp(−ΔH/RT)_per_s": 18.8}}}, "species": [{"species": "[Ga(vinyl)Cl2]2", "name": "dichloro(vinyl)gallium dimer", "formula": "C4H6Cl4Ga2", "spin": "singlet", "starts_relaxed": {"by the learned potential": 64, "by DFT, until clearly higher": 7}, "in_PBE0-D3(BJ)": {"bonds_to_the_centre": [{"ligand": "vinyl", "count": 2, "distances_Å": {"Ga–C": 1.919}, "bond_order": 0.88, "relaxed_force_constant_N_per_m": 271, "ligand's_intrinsic_charge_e": -0.21}, {"ligand": "Cl", "count": 2, "distances_Å": {"Ga–Cl": 2.134}, "bond_order": 0.95, "relaxed_force_constant_N_per_m": 233, "ligand's_intrinsic_charge_e": -0.32}, {"ligand": "Cl", "count": 2, "binds": "bridging", "distances_Å": {"Ga–Cl": [2.34, 2.34]}, "sum_of_those_bonds'_orders": 1.1, "ligand's_intrinsic_charge_e": -0.22}], "angles_degrees": {"C–Ga–Cl": [112, 124], "Cl–Ga–Cl": [90, 106]}, "distance_between_the_centres_Å": 3.317, "bond_order_between_the_centres": 0.03, "centre's_charge_e": {"intrinsic": 0.76, "Bader": 1.53}, "dipole_moment_D": 0.0, "highest_filled_level_eV": -8.51, "orbital_gap_eV": 7.14, "zero_point_energy_kJ_per_mol": 237.3, "entropy_at_298_K_J_per_mol_K": 540, "strongest_harmonic_infrared_bands_[cm⁻¹,km/mol]": [[267, 105], [298, 121], [406, 91], [504, 72], [1013, 65]], "atoms_Å": "Ga 0.000 0.000 0.000; C 1.444 0.463 -2.399; C 0.401 0.849 -1.673; H 1.684 0.933 -3.349; H 2.106 -0.336 -2.080; H -0.241 1.652 -2.024; Cl 1.152 -1.587 0.842; Cl -0.351 1.548 1.719; Ga -2.593 0.895 1.865; C -4.037 0.444 4.265; C -2.997 0.050 3.540; H -4.280 -0.024 5.216; H -4.693 1.248 3.948; H -2.362 -0.759 3.890; Cl -3.739 2.483 1.019; Cl -2.242 -0.656 0.149"}}, {"species": "Ga(vinyl)Cl2", "name": "dichloro(vinyl)gallium", "formula": "C2H3Cl2Ga", "spin": "singlet", "starts_relaxed": {"by the learned potential": 32, "by DFT, until clearly higher": 3}, "in_PBE0-D3(BJ)": {"bonds_to_the_centre": [{"ligand": "vinyl", "count": 1, "distances_Å": {"Ga–C": 1.915}, "bond_order": 0.89, "relaxed_force_constant_N_per_m": 272, "ligand's_intrinsic_charge_e": -0.21}, {"ligand": "Cl", "count": 2, "distances_Å": {"Ga–Cl": 2.124}, "bond_order": 0.99, "relaxed_force_constant_N_per_m": 246, "ligand's_intrinsic_charge_e": -0.31}], "angles_degrees": {"C–Ga–Cl": [120, 124], "Cl–Ga–Cl": [115]}, "centre's_charge_e": {"intrinsic": 0.84, "Bader": 1.5}, "dipole_moment_D": 3.02, "highest_filled_level_eV": -8.79, "orbital_gap_eV": 6.89, "zero_point_energy_kJ_per_mol": 117.5, "entropy_at_298_K_J_per_mol_K": 362, "strongest_harmonic_infrared_bands_[cm⁻¹,km/mol]": [[396, 30], [436, 100], [489, 27], [608, 39], [1042, 26]], "atoms_Å": "Ga 0.000 0.000 0.000; C 1.583 -1.328 -1.928; C 0.739 -0.319 -1.737; H 1.876 -1.993 -1.121; H 2.020 -1.533 -2.902; H 0.466 0.329 -2.564; Cl -1.355 1.570 0.459; Cl 0.527 -1.255 1.637"}}], "notes_on_the_results": {"remarks": ["The dimer is bridged by 2 Cl."]}, "run_times": ["search over shapes, conformers and spins, with the learned potential OrbMol-v2, 2 runs (8 to 16 atoms): 55 to 292 s each on 4 vCPUs (AMD EPYC, Intel Xeon).", "PBE0-D3(BJ) relaxations and vibrations, in the DFT code (16 atoms): 1,065 s on 8 vCPUs (AMD EPYC).", "single points in four functionals, with PBE0's charges and bond orders, in the DFT code (16 atoms): 203 s on 8 vCPUs (AMD EPYC).", "PBE0-D3(BJ) relaxations and vibrations, in the DFT code (8 atoms): 339 s on 4 vCPUs (AMD EPYC).", "single points in four functionals, with PBE0's charges and bond orders, in the DFT code (8 atoms): 83 s on 4 vCPUs (AMD EPYC).", "CCSD(T) in a triple-zeta basis, and MP2 in a quadruple-zeta one, in the DFT code (16 atoms): 24 s on one H200.", "CCSD(T) in a triple-zeta basis, and MP2 in a quadruple-zeta one, in the DFT code (8 atoms): 53 s on 8 vCPUs (AMD EPYC)."]}